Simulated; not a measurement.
{"formula": "NbSe3", "space_group": "P2_1/m", "property": "relaxed structure and ground state", "method": {"name": "LDA", "program": "dft", "in_general": "The crystal is relaxed with density functional theory in a plane-wave PAW code, using LDA, the local density approximation, with spin. DFT starts from a learned potential's guess (PET-MAD or PET-OMat) where that lies near the starting structure, and from the starting structure too where the guess goes far. A few collinear magnetic orders are tried wherever a moment survives, and the relaxation keeps the starting symmetry unless such an order lowers it. All this is at 0 K, for perfectly ordered crystals, without zero-point energy, spin–orbit coupling, a Hubbard U or long-range dispersion forces.", "caveats": ["Its PAW files were made for PBE, and in tests two programs' LDA formation energies typically differed by 0.01 eV per atom, and by 0.02 in oxides."]}, "values": {"volume_Å3_per_atom": 20.44, "density_g_per_cm3": 6.7, "formation_energy_eV_per_atom": -0.735, "band_gap_eV": 0.0, "magnetic_order": "none"}, "structure": {"cell": {"a": 9.874, "b": 3.431, "c": 15.258, "beta": 108.33}, "sites": [["Nb", "2e", 0.0398, 0.25, 0.3821], ["Nb", "2e", 0.329, 0.25, 0.0366], ["Nb", "2e", 0.3879, 0.25, 0.7086], ["Se", "2e", 0.1245, 0.25, 0.5683], ["Se", "2e", 0.402, 0.25, 0.2232], ["Se", "2e", 0.4622, 0.25, 0.9053], ["Se", "2e", 0.576, 0.25, 0.4114], ["Se", "2e", 0.7471, 0.25, 0.5825], ["Se", "2e", 0.7822, 0.25, 0.2505], ["Se", "2e", 0.8333, 0.25, 0.0802], ["Se", "2e", 0.8436, 0.25, 0.9245], ["Se", "2e", 0.9334, 0.25, 0.7399]], "relaxed_in": "LDA", "starting_structure": "a measured one from the Crystallography Open Database", "before_relaxation": {"space_group": "P2_1/m", "cell": {"a": 10.009, "b": 3.48, "c": 15.497, "beta": 108.04}, "sites": [["Nb", "2e", 0.0347, 0.25, 0.3815], ["Nb", "2e", 0.3329, 0.25, 0.0387], ["Nb", "2e", 0.3897, 0.25, 0.7059], ["Se", "2e", 0.1244, 0.25, 0.5665], ["Se", "2e", 0.4029, 0.25, 0.2241], ["Se", "2e", 0.4613, 0.25, 0.9054], ["Se", "2e", 0.5775, 0.25, 0.4131], ["Se", "2e", 0.7533, 0.25, 0.5877], ["Se", "2e", 0.7785, 0.25, 0.2512], ["Se", "2e", 0.8312, 0.25, 0.0755], ["Se", "2e", 0.842, 0.25, 0.9246], ["Se", "2e", 0.9355, 0.25, 0.739]]}}, "measured": ["Measured at 145 K: a = 10.009 Å, b = 3.480 Å, c = 15.497 Å and β = 108.04° (Hodeau et al., Journal of Physics C Solid State Physics, 1978; COD 1009037). The relaxed volume is 4.4% smaller. In the measured cell, the relaxed fractional coordinates put every atom within 0.09 Å of its measured place."], "notes_on_the_results": {"notes": ["Relaxed NbSe₃: space group P2_1/m, 24 atoms in the primitive cell, 20.44 Å³ per atom, 6.70 g/cm³", "Neighbours: Nb1 and Nb2 have 8 Se at 2.61 to 2.72 Å. Nb3 has 8 Se at 2.61 to 2.86 Å. Se1 has 4 Nb (2 at 2.63, 1 at 2.70 and 1 at 2.80 Å) and 4 Se (2 at 3.14 and 2 at 3.18 Å). Se2 has 3 Nb (2 at 2.64 and 1 at 2.71 Å) and 1 Se at 2.85 Å. Se3 has 4 Nb (2 at 2.61, 1 at 2.72 and 1 at 2.86 Å). Se4 and Se5 have 2 Nb at 2.61 to 2.64 Å and 2 Se at 2.52 to 2.85 Å. Se6 has 3 Nb (2 at 2.61 and 1 at 2.70 Å) and 3 Se (1 at 2.80 and 2 at 3.14 Å). Se7 has 2 Se at 2.41 and 2.80 Å and 2 Nb at 2.63 Å. Se8 and Se9 have 1 Se at 2.41 to 2.52 Å and 2 Nb at 2.61 Å. The shortest Nb–Nb distance is 3.43 Å.", "The strongest bonds, judged by their lengths, form layers, and the shortest contact between those is Se–Se at 3.21 Å.", "DFT ends in this structure both from the starting structure and from a learned potential's guess.", "Formation energy: −0.735 eV per atom, from bcc Nb (space group Im-3m) and trigonal Se (space group P3_121).", "Magnetism: no moments. No lower state came from starting with parallel spins.", "Band gap (LDA): none, so it is a metal. The density of states at the Fermi level, averaged over about 0.1 eV, is 0.18 per eV per atom."]}, "run_times": {"this_calculation": ["The learned potential PET-MAD, first guess at the structure, which DFT may not use (24 atoms): 16 s on 4 vCPUs (AMD EPYC).", "LDA single point, 3 runs (24 atoms): from 15 s (60 k-points, light settings) to 30 s (24 k-points, spin-polarised) on 4 vCPUs (AMD EPYC), summing to 74 s.", "LDA single point, 2 runs (24 atoms, 60 k-points, spin-polarised, light settings): 9 to 16 s each on 16 vCPUs.", "LDA relaxation, 3 runs (24 atoms): from 37 s (30 k-points, 7 steps) to 80 s (72 k-points, 10 steps) on 16 vCPUs (AMD EPYC), summing to 2.8 min.", "LDA single point with band energies (24 atoms, 96 k-points, bands at 159 k-points): 47 s on 16 vCPUs (AMD EPYC).", "Together these used 71 vCPU-minutes."]}}